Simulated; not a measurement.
{"formula": "GdFe2Si2", "space_group": "I4/mmm", "property": "plasma frequency and Fermi velocity", "method": {"name": "r²SCAN", "program": "The DFT code and BoltzTraP2 26.3.1", "known_error": "In our tests on 28 metals, its plasma frequencies missed the measured ones by 13% in the median and were mostly too high, most of all in the magnets Fe and FeSn, at 1.7 and 2.6 times the measured."}, "notes": ["BoltzTraP2 interpolated the bands from 264 irreducible k-points. The sums over the Fermi surface are at 300 K, without spin–orbit coupling. The plasma frequency is Drude's, unscreened. All electrons are taken to have one mean free path λ, which isn't calculated. Correlations that make electrons heavier are left out.", "These are the figures of the magnetic order that is given, and can change much with that order.", "The remaining notes are on the crystal's structure and ground state.", "r²SCAN can give a metal moments that are too large, or that the real one lacks, and can choose the wrong order."], "structure": {"cell": {"a": 3.88, "c": 10.48}, "sites": [["Gd", "2a", 0, 0, 0], ["Fe", "4d", 0, 0.5, 0.25], ["Si", "4e", 0, 0, 0.3842]], "relaxed_in": "r²SCAN", "starting_structure": "a calculated one from the Materials Project"}, "values": {"plasma_frequency_eV": 4.0, "rms_fermi_velocity_1e5_m_per_s": 6.02, "resistivity_times_mean_free_path_1e-16_ohm_m2": 20.7, "lowest_plasma_frequency_eV": 3.51, "highest_plasma_frequency_eV": 4.84, "resistivity_times_mean_free_path_along_best_axis_1e-16_ohm_m2": 16.0, "resistivity_times_mean_free_path_along_worst_axis_1e-16_ohm_m2": 24.2, "spin_polarisation_of_current_percent": 82}, "ground_state": {"method": "r²SCAN", "program": "dft", "energy_above_hull_meV_per_atom": 0, "magnetic_order": "ferromagnetic"}, "notes_on_the_results": {"notes": ["The plasma frequency is 3.51 eV in the ab plane and 4.84 along c, with a root mean square of 4.00.", "The resistivity times λ is 24.2 × 10⁻¹⁶ Ω m² in the ab plane and 16.0 along c, with a harmonic mean of 20.7.", "The mean plasma frequency is 3.81 eV for the majority spin and 1.21 eV for the minority spin, which add in squares. In these sums the two spins have 0.16 and 0.11 states per eV and atom, with root-mean-square velocities of 7.41 and 2.87 × 10⁵ m/s. With one relaxation time, the current's spin polarisation is 82%, in favour of the majority spin."]}, "run_times": {"this_property": ["r²SCAN single point with band energies (5 atoms, 1,125 k-points, bands at 89 k-points, spin-polarised): 21 s on 4 vCPUs (AMD EPYC).", "r²SCAN single point with band energies, 2 runs (5 atoms, 1,125 k-points, spin-polarised): 11 s (bands at 264 k-points) and 12 s (bands at 320 k-points) on 16 vCPUs (AMD EPYC).", "BoltzTraP2, band interpolation and Boltzmann transport, 2 runs (5 atoms): 11 s (7 bands, 264 irreducible k-points) and 13 s (8 bands, 89 irreducible k-points) on 4 vCPUs (Intel Xeon).", "Together these used 9.1 vCPU-minutes."]}}